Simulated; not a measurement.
{"formula": "Ca4Sb2O", "space_group": "I4/mmm", "property": "point defect", "of": {"defect": "interstitial Ca"}, "method": {"name": "HSE06 supercell at one k-point, with the atoms held where r²SCAN+rVV10 left them after a search in PBEsol, and corrected for its size", "program": "VASP 6.6.1, with our DFT code for the band gap and the permittivities, and pydefect 0.10.1 for the correction"}, "notes": ["Charges from +2 to 0 were calculated, in a supercell of 49 atoms whose images lie 10.4 Å apart. There, at one mean-value k-point, away from Γ, VASP relaxed six defect structures with PBEsol, and then, with r²SCAN+rVV10, the best at each charge that the defect held. A relaxation stops, often at its first step in the second functional, once it is predicted to gain under 4 meV more in the first or 8 meV in the second, and that gain is counted. One that runs out of steps may have up to 50 meV left. The size correction (after Kumagai and Oba) uses a static permittivity of 17 to 33 by axis.", "Only its likeliest places were calculated, so a lower one may have been missed. Only the nearest neighbours are listed, so longer bonds may be left out.", "A shallow level's depth isn't the hybrid's own, since the model takes its mass and permittivity from the study in r²SCAN.", "The remaining notes are on the crystal's structure and ground state.", "The gap in r²SCAN+rVV10 is typically 20 to 30% too narrow, by our tests.", "With spin–orbit coupling a gap in r²SCAN+rVV10 is usually too narrow, so it needn't be nearer the real one than the gap without."], "caution": "Some of these results are doubtful; see the notes after them.", "structure": {"cell": {"a": 4.668, "c": 16.212}, "sites": [["Ca", "4c", 0, 0.5, 0], ["Ca", "4e", 0, 0, 0.1651], ["Sb", "4e", 0, 0, 0.3607], ["O", "2a", 0, 0, 0]], "relaxed_in": "r²SCAN+rVV10", "starting_structure": "a measured one from the Crystallography Open Database"}, "values": {"host_band_gap_eV": 1.54, "stable_charges": [2, 1, 0], "further_charges_may_be_stable": true, "transition_levels": [{"charges": "+2/+1", "above_valence_band_eV": 1.51, "below_conduction_band_eV": 0.03, "kind": "shallow donor"}, {"charges": "+1/0", "above_valence_band_eV": 1.54, "below_conduction_band_eV": 0.0, "kind": "shallow donor"}]}, "ground_state": {"method": "r²SCAN+rVV10", "program": "our DFT code", "energy_above_hull_meV_per_atom": 0, "magnetic_order": "none"}, "notes_on_the_results": {"notes": ["VASP then ran HSE06 on two of the defect's structures and on the perfect cell, with the atoms held. Those are the states that were stable in r²SCAN or might become so, and the hybrid hasn't tested any other charge. The valence-band top is the perfect cell's highest level, moved by r²SCAN's step from its k-point to the true top, and the gap of 1.5 eV is HSE06's by our DFT code. These values leave out spin–orbit coupling, which narrows the ground state's gap by 0.18 eV.", "As the Fermi level rises through the gap, the defect's charge goes from +2 to +1, then 0. (+2/+1) is shallow: no deeper state of its electron was found, and a hydrogen-like model with a calculated band mass of 0.26 free-electron masses binds it by roughly 0.031 eV. (+1/0) is shallow: no deeper state of its electron was found, and a hydrogen-like model with a calculated band mass of 0.26 free-electron masses binds it by under 0.01 eV. No negative state was found to be stable in the gap.", "Counting from the valence-band top, the study from r²SCAN+rVV10's energies, in the same gap, has (+2/+1) shallow, about 0.031 eV from the conduction-band bottom by a hydrogen-like model; (+1/0) shallow, under 0.01 eV from the conduction-band bottom by a hydrogen-like model.", "At a charge of +2, it has 4 Sb at 2.95 Å and 4 Ca at 3.11 to 3.14 Å.", "In HSE06 some of the charge is in a band at a charge of +1, so that state is left out.", "No run was made at a negative charge, since the search stops where PBEsol shows no level of the defect's own for more electrons, so such a state isn't ruled out.", "These further numbers aren't settled. A state at a charge of +1 isn't counted, since some of the charge is in a band. If it is counted, then by HSE06's own states, at +2 and +1, (+2/+1) lies 0.04 eV inside the conduction band. The energy of so spread an electron depends on the cell. At its one k-point, the perfect crystal's lowest empty level lies 0.52 eV above the conduction-band bottom, and the electron gains up to 0.11 eV by exchange with itself."], "on_the_method": {"known_error": "This sort of defect wasn't checked systematically, but donors' levels deeper than 0.1 eV were 0.3 eV from measured ones on average, and anion vacancies' 0.5 eV."}}, "run_times": {"this_property": ["Our DFT code, r²SCAN single point, 2 runs (7 atoms): 6 s (75 k-points) and 7 s (243 k-points) on 4 vCPUs (Intel Xeon Platinum 8488C).", "Our DFT code, r²SCAN single point with band energies, 5 runs (7 atoms, 75 k-points): from 4 s (bands at 5 k-points) to 8 s (bands at 55 k-points) on 4 vCPUs, summing to 29 s.", "Our DFT code, HSE06 single point with band energies (7 atoms, 147 k-points, bands at 2 k-points): 58 s on 16 vCPUs (AMD EPYC).", "Our DFT code, r²SCAN single point with band energies (7 atoms, 147 k-points, bands at 4 k-points): 7 s on 4 vCPUs (AMD EPYC).", "Our DFT code, r²SCAN DFPT Γ-point phonons, permittivity and Born charges with their ground state (7 atoms, 100 k-points, 600-point k-mesh for the density and further k-points of its own for the field's response): 37 s on 16 vCPUs (AMD EPYC).", "pydefect, finite-size charge corrections, 7 runs: 2 to 3 s each on 4 vCPUs, summing to 15 s.", "Its runs, timed or not, include those on the perfect crystal, and the semilocal search for the defect's structures."]}}